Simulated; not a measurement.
{"formula": "La3IrGa", "space_group": "C2/m", "property": "Mössbauer parameters", "of": {"nucleus": "193Ir"}, "method": {"name": "r²SCAN", "program": "dft", "known_error": "These runs use the DFT code's usual PAW data, as the ground state did."}, "notes": ["The hyperfine field rests on the calculated magnetic order, leaves out its orbital and dipolar parts, which can be as large, and isn't given as a value. It has hardly been tested at this nucleus, and may be several times off.", "Spin–orbit coupling is left out, which can move the gradients at and beside Ir. In our tests it moved some heavy elements' by next to nothing, and Bi's in Bi₂Se₃ by over half.", "The gradients are those of the magnetic state, whose order, uneven filling of the orbitals or slight distortion can give a site a gradient or an asymmetry that the structure's symmetry forbids."], "caution": "The crystal's structure or ground state is in some doubt; see the notes after the results.", "structure": {"cell": {"a": 14.933, "b": 4.558, "c": 10.167, "beta": 121.78}, "sites": [["La", "4i", 0.097, 0, 0.4432], ["La", "4i", 0.3352, 0, 0.1775], ["La", "4i", 0.3649, 0, 0.8023], ["Ir", "4i", 0.2751, 0, 0.4104], ["Ga", "4i", 0.0648, 0, 0.9308]], "relaxed_in": "r²SCAN", "starting_structure": "a calculated one from the Alexandria database"}, "values": {"sites": {"Ir": {"isomer_shift_mm_per_s": 2.97, "quadrupole_splitting_mm_per_s": -1.23, "Vzz_1e21_V_per_m2": -7.29, "asymmetry": 0.77, "Vzz_axis": "at 65° to its shortest bond (to La)", "contact_hyperfine_field_T": null}}}, "ground_state": {"method": "r²SCAN", "program": "dft", "energy_above_hull_meV_per_atom": 99, "magnetic_order": "ferrimagnetic", "kind_of_order_is_decided_in_this_method": false}, "notes_on_the_results": {"notes": ["The parameters are for atoms at rest. Velocities are for the γ ray of 73 keV. The splitting has the sign of eQVzz, for the ground level's tabulated quadrupole moment Q of +751 mb (Stone, IAEA, INDC(NDS)-0833, 2021).", "At Ir the calculation gives a contact hyperfine field of −5.1 T, counted as positive along the crystal's net spin moment.", "The isomer shift is against Ir metal, from the density at the nucleus by a straight line that is fitted to the measured shifts of 7 sites. So few sites make the known error itself unsure, and five of them are complex ions, which we calculated in salts of our own choice.", "The remaining notes are on the crystal's structure and ground state.", "DFT often gives a metal weak moments that the real one lacks, so this one's may not be real."]}, "run_times": {"this_property": ["r²SCAN single point with electric field gradients (10 atoms, 1,344 k-points, spin-polarised): 6.2 min on 16 vCPUs (Intel Xeon).", "r²SCAN single point with electric field gradients on a coarser k-mesh as a check (10 atoms, 735 k-points, spin-polarised): 6.5 min on 16 vCPUs (Intel Xeon).", "Together these used 3.4 vCPU-hours."]}}